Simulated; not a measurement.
{"formula": "ZnIn2CrF6", "space_group": "I4/mmm", "property": "band gap and magnetic moments under pressure", "method": {"name": "r²SCAN+U (U = 1 eV on Cr), from cells of slightly less and more volume with the shape and atoms relaxed, at 0 K", "program": "dft", "known_error": "In our tests of r²SCAN on nine mostly stiff crystals without moments, the gap's dE/d ln V was on average 1.0 eV from the measured one and its dE/dP 7 meV per GPa, though a soft crystal's error per GPa can be many times that, and those tests say nothing of a magnet's slopes."}, "notes": ["The remaining notes are on the crystal's structure and ground state.", "In our tests on five chlorides and bromides, the gap in r²SCAN with a U was up to 1.5 eV too narrow. We have tested no fluoride, whose gap may be several eV too narrow.", "r²SCAN+U can choose the wrong magnetic order, or give one to a crystal that really has none."], "caution": "Some of these results are doubtful; see the notes after them.", "values": {"gap_slope_with_pressure_meV_per_GPa": -85.9, "gap_slope_with_log_volume_eV": 5.05, "least_direct_gap_slope_with_log_volume_eV": 5.37, "log_moment_slope_with_log_volume": 0.04, "hydrostatic_bulk_modulus_GPa": 58.8}, "structure": {"cell": {"a": 5.75, "c": 8.913}, "sites": [["Zn", "2a", 0, 0, 0], ["In", "4d", 0, 0.5, 0.25], ["Cr", "2b", 0, 0, 0.5], ["F", "4e", 0, 0, 0.222], ["F", "8h", 0.2554, 0.2554, 0]], "relaxed_in": "r²SCAN+U (U = 1 eV on Cr)", "starting_structure": "a calculated one from the Alexandria database"}, "ground_state": {"method": "r²SCAN+U", "program": "dft", "energy_above_hull_meV_per_atom": 99, "band_gap_eV": 1.47, "magnetic_order": "ferromagnetic", "kind_of_order_is_decided_in_this_method": false}, "notes_on_the_results": {"notes": ["With 2% less and more volume (steps of 0.02 in ln V), and the shape and atoms relaxed, in the same magnetic order, the pressure changes by +1.27 and −1.08 GPa, which is a bulk modulus of 58.8 GPa. Each 1% of volume changes a by 0.19% and c by 0.63%.", "The r²SCAN+U gap changes by −106 meV when squeezed and by +96 meV when stretched, so dE/d ln V is 5.05 eV and dE/dP is −85.9 meV per GPa.", "The least direct gap changes by −109 meV when squeezed and by +105 meV when stretched, so its dE/d ln V is 5.37 eV and its dE/dP is −91.3 meV per GPa.", "The integral of the spin density's size, which is 0.41 μB per atom, changes by −0.08% when squeezed and by +0.08% when stretched, so d ln m/d ln V is 0.04. The net moment doesn't change.", "Its elastic constants didn't settle whether the structure is mechanically stable, and these results are for it with its symmetry kept.", "The remaining notes are on the crystal's structure and ground state.", "The magnetic order is undecided, since the lowest states are too close to rank with confidence.", "The gap depends on the order: in r²SCAN+U and on the same k-points, another state, with opposed spins and no net moment, has a gap that is 0.15 eV wider."]}, "run_times": {"this_property": ["r²SCAN+U relaxation in a fixed cell, 7 runs (10 atoms, 245 k-points, spin-polarised): from 10 s (2 steps) to 24 s (4 steps) on 16 vCPUs (Intel Xeon), summing to 1.9 min.", "r²SCAN+U single point with band energies, 3 runs (10 atoms, 245 k-points, bands at 39 k-points, spin-polarised): 35 s each on 4 vCPUs (Intel Xeon), summing to 1.8 min.", "Together these used 38 vCPU-minutes."]}}